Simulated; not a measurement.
{"formula": "Cu2As", "space_group": "P4/nmm", "property": "Raman spectrum", "method": {"name": "harmonic modes at Γ, from force constants by perturbation theory in r²SCAN", "program": "The DFT code, with our own scripts for the modes and their symmetries", "known_error": "In our tests on 8 metals, half of 23 measured Raman lines were met within 2.1%, but three were 13 to 15% off."}, "notes": ["Only a few kinds of bond are examined in naming a mode's motion, so it may also stretch others.", "The lines' areas aren't calculated.", "The k-points can move a metal's low modes far: in our tests a denser mesh raised one by half in one metal, and made a large imaginary one real in another."], "caution": "Some of these results are doubtful; see the notes after them.", "structure": {"origin_choice": 2, "cell": {"a": 3.785, "c": 5.855}, "sites": [["Cu", "2a", 0.75, 0.25, 0], ["Cu", "2c", 0.25, 0.25, 0.3007], ["As", "2c", 0.25, 0.25, 0.7145]], "relaxed_in": "r²SCAN", "starting_structure": "a measured one from the Crystallography Open Database"}, "values": {"lines_allowed_by_symmetry": 6, "strongest_line_cm-1": null, "strongest_line_percent_of_area": null, "strongest_line_efficiency_1e-9_per_cm_per_sr": null, "total_efficiency_1e-9_per_cm_per_sr": null, "lines": [{"frequency_cm-1": 69, "symmetry": "Eg", "kinetic_energy_and_motion": "Cu 88%"}, {"frequency_cm-1": 114, "symmetry": "Eg", "kinetic_energy_and_motion": "As 64%, Cu 36%"}, {"frequency_cm-1": 130, "symmetry": "A1g", "kinetic_energy_and_motion": "Cu 73%, As 27%"}, {"frequency_cm-1": 144, "symmetry": "B1g", "kinetic_energy_and_motion": "Cu 100%"}, {"frequency_cm-1": 196, "symmetry": "Eg", "kinetic_energy_and_motion": "Cu 76%, As 24%; stretches Cu–As"}, {"frequency_cm-1": 230, "symmetry": "A1g", "kinetic_energy_and_motion": "As 73%, Cu 27%; stretches Cu–As"}], "optical_modes_by_where_symmetry_allows_them": {"Raman": "2A1g + B1g + 3Eg", "infrared": "2A2u + 2Eu"}}, "ground_state": {"method": "r²SCAN", "program": "dft", "energy_above_hull_meV_per_atom": 16, "magnetic_order": "none"}, "notes_on_the_results": {"notes": ["In r²SCAN the crystal has no gap, so any laser would be in resonance.", "A separate calculation of its harmonic spectrum, by frozen waves, found no imaginary mode at its own wavevectors."]}, "run_times": {"this_property": ["r²SCAN DFPT Γ-point phonons with their ground state (6 atoms, 972 k-points): 6.2 min on 16 vCPUs (Intel Xeon)."]}}